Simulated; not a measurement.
{"material": "Pm-3n Nb₃Au(100) on I4₁md NbAs(001)", "family": "joints between two conductors", "design": {"substrate": "NbAs", "film": "Nb3Au", "fit": 1}, "method": "One abrupt interface between two stoichiometric slabs in vacuum, at 0 K, with the film strained to the substrate. Indices are on the axes of each space group's standard setting. Each crystal was relaxed beforehand in r²SCAN+rVV10 in VASP. The learned potential PET-MAD ranked its faces and endings, and with D3 chose the arrangement, and but for magnetic metals and some other magnets set the film's thinning and inner displacements and each slab's far face, which DFT holds as they are. On earlier builds of our DFT code (PAW, 480 eV, dipole correction), r²SCAN+rVV10 first relaxed up to 6 Å on each side of the interface, and the same atoms of each slab alone, for up to three pairs of endings. The reported pair is the one that then had the highest work of separation less the cost of its two cuts, which is the potential's less what the bare slabs gain in DFT. The (001) of NbAs is cut with its metal outermost. Wherever its bare slab's outer plane isn't yet wholly of As, the method starts that slab again with its outer bilayer slid and turned over, so that each Nb lies over an atom of As in the next bilayer, and each As over one of Nb. The film is then joined to the substrate again. PET-MAD, with D3, tries 48 placings of the two relaxed slabs as rigid bodies, and r²SCAN+rVV10 relaxes the best. That cell ends 0.18 J/m² below the first, so it's reported, and its positions from the learned potential are that placing's. In the reported joined cell, NbAs's outer plane is wholly of As. The other bare slab is the search's own, and may not be its lowest.", "check_against_measurements": {"summary": "The works were compared with published values for 30 pairs. The 6 pairs of solid elements, whose values rest on estimated surface energies, were 0.27 J/m² off (root mean square), but the 24 of a metal on a carbide, nitride or boride, mostly measured as liquid drops and then raised by 28% (the median by which the solid metals' calculated surface energies exceed their liquids' measured surface tensions), were 1.3 J/m² too high on average, and their differences hardly beat predicting none (1.15 against 1.26 J/m²). The work functions of 41 faces, nearly all of elements, were 0.31 eV off, and 0.11 eV too low on average. Works between other compounds, and the distance, are unchecked. About a fifth of the library was added after this comparison: most of its magnets, ordered alloys and semimetals, every crystal of over 24 atoms, and those with Pr, Nd or a noble gas.", "properties": {"work of separation": {"bar": "missed, with an error in a change of 1.18 J/m², against a bar of 0.45 and 1.44 for predicting no change", "least_change_taken_as_resolved": "1.45 J/m²"}, "contact potential": {"bar": "missed, with an error in a change of 0.41 eV, against a bar of 0.30 and 0.82 for predicting no change", "least_change_taken_as_resolved": "0.45 eV"}}}, "warnings": ["Nothing tests how far the two crystals would react in time, or whether this interface could be grown. Other faces, endings or oxygen contents can give very different values."], "caution": "Some of these results are doubtful; see the notes after them.", "substrate": {"formula": "NbAs", "space_group": "I4_1md", "lattice_lengths_A": [3.454, 3.454, 11.718], "face": "(001)", "cells_in_the_ending": 1, "outer_planes_before_relaxing": "Nb, As at 1.0 Å, Nb at 2.9 Å", "on_the_relaxed_bare_face": "each element's outermost atom lies at a depth of 0.0 Å for As and 1.0 Å for Nb", "bare_work_function_eV": 4.46}, "film": {"formula": "Nb3Au", "space_group": "Pm-3n", "lattice_lengths_A": [5.203, 5.203, 5.203], "face": "(100)", "cells_in_the_ending": 1, "outer_planes_before_relaxing": "Nb₂Au, Nb at 1.3 Å, Nb₂Au at 2.6 Å", "on_the_relaxed_bare_face": "each element's outermost atom lies at a depth of 0.0 Å for Au and 0.1 Å for Nb", "note": "The lattice lengths are the unstrained crystal's, and the bare levels the strained film's.", "bare_work_function_eV": 4.55}, "fit": "4 cells of Nb₃Au(100) on 9 of NbAs(001), with [010] along [010], in 107.3 Å² and 152 atoms; the film is strained by −0.4% and −0.4% in the plane and +0.5% along its normal", "values": {"work_of_separation_J_per_m2": 2.56, "shortest_distance_across_A": 2.53, "contact_potential_eV": 0.09}, "standard_errors": {}, "definitions": {"work_of_separation_J_per_m2": "The energy to part the interface into two relaxed slabs, with the film still strained.", "shortest_distance_across_A": "The shortest distance between an atom of the substrate and one of the film.", "contact_potential_eV": "The film's work function less the substrate's, on the bare faces that join."}, "search": ["the learned potential PET-MAD, with D3's dispersion, relaxed 32 placings of 2 pairs of endings, and has a work of separation of 4.39 J/m² for the first joined cell, against its own bare slabs", "NbAs ends, before relaxing and in one cell of its face, in Nb, As at 1.0 Å, Nb at 2.9 Å", "Nb₃Au ends, before relaxing and in one cell of its face, in Nb₂Au, Nb at 1.3 Å, Nb₂Au at 2.6 Å"], "other_endings": ["ranked 0.18 J/m² behind, before the first pair was started again, was the pair with Nb₃Au ending in Nb, Nb₂Au at 1.3 Å, Nb at 2.6 Å", "only the first pair of endings was started again, so the others' values aren't given", "another pair of endings tied with the first, in that ranking or in the potential's alone"], "bonding": "shortest distance across 2.53 Å (Nb–As, the film's atom first); contacts within 1.17 times their covalent radii and 0.7 Å of both atoms' shortest: Nb–As 14.9 per nm² at 2.53–3.19 Å, Au–As 3.7 per nm² at 2.55–2.56 Å, Nb–Nb 3.7 per nm² at 3.07–3.24 Å", "structure": {"cell_A": [[10.361, 0.0, 0.0], [0.0, 10.361, 0.0], [0.0, 0.0, 38.4]], "symbols": "As Nb As Nb As Nb As Nb As Nb As Nb As Nb As Nb As Nb As Nb As Nb As Nb As Nb As Nb As Nb As Nb As Nb As Nb As Nb As Nb As Nb As Nb As Nb As Nb As Nb As Nb As Nb As Nb As Nb As Nb As Nb As Nb As Nb As Nb As Nb As Nb Nb Nb Nb Au Nb Nb Nb Au Nb Nb Nb Au Nb Nb Nb Au Nb Nb Nb Au Nb Nb Nb Au Nb Nb Nb Au Nb Nb Nb Au Nb Nb Nb Au Nb Nb Nb Au Nb Nb Nb Au Nb Nb Nb Au Nb Nb Nb Au Nb Nb Nb Au Nb Nb Nb Au Nb Nb Nb Au Nb Nb Nb Au Nb Nb Nb Au Nb Nb Nb Au Nb Nb Nb Au", "substrate_atoms": 72, "positions_from_the_learned_potential_A": [[1.72, 1.72, 7.55], [0.0, 10.35, 8.48], [0.0, 1.72, 10.48], [1.73, 10.36, 11.45], [0.0, 10.36, 13.38], [1.73, 1.72, 14.34], [1.73, 8.63, 17.14], [0.0, 10.36, 16.14], [1.72, 5.17, 7.55], [0.0, 3.45, 8.48], [0.0, 5.17, 10.48], [1.73, 3.45, 11.45], [0.0, 3.45, 13.38], [1.73, 5.18, 14.34], [1.73, 1.72, 17.14], [6.91, 10.36, 16.14], [1.72, 8.63, 7.55], [0.0, 6.9, 8.48], [0.0, 8.63, 10.48], [1.73, 6.9, 11.45], [0.0, 6.9, 13.38], [1.73, 8.63, 14.34], [1.73, 5.18, 17.14], [0.0, 3.45, 16.14], [5.18, 1.72, 7.55], [3.45, 10.35, 8.48], [3.45, 1.72, 10.48], [5.18, 10.36, 11.45], [3.45, 10.36, 13.38], [5.18, 1.72, 14.34], [5.18, 5.18, 17.14], [3.45, 10.36, 16.14], [5.18, 5.17, 7.55], [3.45, 3.45, 8.48], [3.45, 5.17, 10.48], [5.18, 3.45, 11.45], [3.45, 3.45, 13.38], [5.18, 5.18, 14.34], [8.64, 1.72, 17.14], [0.0, 6.9, 16.14], [5.18, 8.63, 7.55], [3.45, 6.9, 8.48], [3.45, 8.63, 10.48], [5.18, 6.9, 11.45], [3.45, 6.9, 13.38], [5.18, 8.63, 14.34], [8.64, 5.18, 17.14], [6.91, 6.9, 16.14], [8.63, 1.72, 7.55], [6.91, 10.35, 8.48], [6.91, 1.72, 10.48], [8.64, 10.36, 11.45], [6.91, 10.36, 13.38], [8.64, 1.72, 14.34], [5.18, 1.72, 17.14], [6.91, 3.45, 16.14], [8.63, 5.17, 7.55], [6.91, 3.45, 8.48], [6.91, 5.17, 10.48], [8.64, 3.45, 11.45], [6.91, 3.45, 13.38], [8.64, 5.18, 14.34], [8.64, 8.63, 17.14], [3.45, 6.9, 16.14], [8.63, 8.63, 7.55], [6.91, 6.9, 8.48], [6.91, 8.63, 10.48], [8.64, 6.9, 11.45], [6.91, 6.9, 13.38], [8.64, 8.63, 14.34], [5.18, 8.63, 17.14], [3.45, 3.45, 16.14], [9.51, 3.46, 30.85], [1.74, 4.72, 29.63], [1.74, 2.2, 29.63], [9.51, 6.05, 29.81], [9.51, 3.46, 28.42], [0.44, 6.05, 27.13], [3.03, 6.05, 27.13], [1.74, 3.46, 27.07], [9.5, 3.46, 25.8], [1.73, 4.75, 24.5], [1.74, 2.17, 24.49], [9.51, 6.05, 24.49], [9.5, 3.46, 23.19], [0.46, 6.06, 21.89], [3.01, 6.05, 21.89], [1.73, 3.46, 21.97], [9.5, 3.46, 20.52], [1.83, 4.76, 19.46], [1.64, 2.17, 19.46], [9.51, 5.98, 19.31], [9.51, 8.64, 30.85], [1.74, 9.9, 29.63], [1.74, 7.38, 29.63], [9.51, 0.87, 29.81], [9.51, 8.64, 28.42], [0.44, 0.87, 27.13], [3.03, 0.87, 27.13], [1.74, 8.64, 27.07], [9.5, 8.64, 25.8], [1.73, 9.93, 24.5], [1.74, 7.35, 24.49], [9.51, 0.87, 24.49], [9.51, 8.64, 23.19], [0.46, 0.86, 21.89], [3.01, 0.88, 21.89], [1.74, 8.64, 21.97], [9.51, 8.64, 20.52], [1.83, 9.94, 19.46], [1.65, 7.35, 19.46], [9.51, 0.8, 19.31], [4.33, 3.46, 30.85], [6.92, 4.72, 29.63], [6.92, 2.2, 29.63], [4.33, 6.05, 29.81], [4.33, 3.46, 28.42], [5.62, 6.05, 27.13], [8.21, 6.05, 27.13], [6.92, 3.46, 27.07], [4.32, 3.46, 25.8], [6.91, 4.75, 24.5], [6.92, 2.17, 24.49], [4.33, 6.05, 24.49], [4.32, 3.46, 23.19], [5.64, 6.06, 21.89], [8.19, 6.04, 21.89], [6.91, 3.46, 21.97], [4.32, 3.47, 20.52], [6.83, 4.75, 19.46], [7.0, 2.17, 19.46], [4.33, 6.12, 19.31], [4.33, 8.64, 30.85], [6.92, 9.9, 29.63], [6.92, 7.38, 29.63], [4.33, 0.87, 29.81], [4.33, 8.64, 28.42], [5.62, 0.87, 27.13], [8.21, 0.87, 27.13], [6.92, 8.64, 27.07], [4.32, 8.64, 25.8], [6.91, 9.93, 24.5], [6.92, 7.35, 24.49], [4.33, 0.87, 24.49], [4.33, 8.64, 23.19], [5.64, 0.87, 21.89], [8.19, 0.87, 21.89], [6.92, 8.64, 21.97], [4.33, 8.65, 20.52], [6.83, 9.94, 19.46], [7.01, 7.35, 19.46], [4.33, 0.94, 19.31]], "relaxed_positions_A": [[1.72, 1.72, 7.55], [0.0, 10.35, 8.48], [0.0, 1.72, 10.48], [1.73, 10.36, 11.45], [-0.01, 10.34, 13.4], [1.73, 1.71, 14.29], [1.72, 8.63, 17.0], [-0.09, 10.33, 16.22], [1.72, 5.17, 7.55], [0.0, 3.45, 8.48], [0.0, 5.17, 10.48], [1.73, 3.45, 11.45], [0.0, 3.45, 13.37], [1.73, 5.18, 14.28], [1.73, 1.67, 16.97], [6.91, 10.36, 16.17], [1.72, 8.63, 7.55], [0.0, 6.9, 8.48], [0.0, 8.63, 10.48], [1.73, 6.9, 11.45], [-0.01, 6.92, 13.4], [1.73, 8.63, 14.33], [1.73, 5.22, 16.96], [-0.0, 3.45, 16.12], [5.18, 1.72, 7.55], [3.45, 10.35, 8.48], [3.45, 1.72, 10.48], [5.18, 10.36, 11.45], [3.46, 10.34, 13.4], [5.17, 1.73, 14.31], [5.19, 5.12, 17.12], [3.55, 10.33, 16.21], [5.18, 5.17, 7.55], [3.45, 3.45, 8.48], [3.45, 5.17, 10.48], [5.18, 3.45, 11.45], [3.45, 3.45, 13.37], [5.17, 5.17, 14.31], [8.63, 1.78, 17.13], [-0.09, 6.93, 16.22], [5.18, 8.63, 7.55], [3.45, 6.9, 8.48], [3.45, 8.63, 10.48], [5.18, 6.9, 11.45], [3.46, 6.92, 13.4], [5.19, 8.63, 14.4], [8.63, 5.12, 17.13], [6.91, 6.9, 16.17], [8.63, 1.72, 7.55], [6.91, 10.35, 8.48], [6.91, 1.72, 10.48], [8.64, 10.36, 11.45], [6.91, 10.35, 13.4], [8.64, 1.73, 14.32], [5.19, 1.78, 17.12], [6.9, 3.45, 16.11], [8.63, 5.17, 7.55], [6.91, 3.45, 8.48], [6.91, 5.17, 10.48], [8.64, 3.45, 11.45], [6.91, 3.45, 13.37], [8.64, 5.17, 14.32], [8.57, 8.63, 17.37], [3.55, 6.93, 16.21], [8.63, 8.63, 7.55], [6.91, 6.9, 8.48], [6.91, 8.63, 10.48], [8.64, 6.9, 11.45], [6.91, 6.91, 13.4], [8.63, 8.63, 14.4], [5.25, 8.63, 17.36], [3.46, 3.45, 16.11], [9.51, 3.46, 30.74], [1.73, 4.71, 29.52], [1.73, 2.19, 29.52], [9.5, 6.04, 29.71], [9.5, 3.45, 28.32], [0.43, 6.05, 27.02], [3.02, 6.05, 27.03], [1.73, 3.45, 26.97], [9.5, 3.46, 25.7], [1.73, 4.75, 24.39], [1.73, 2.16, 24.39], [9.5, 6.05, 24.39], [9.42, 3.46, 23.09], [0.44, 6.13, 21.83], [3.03, 6.0, 21.82], [1.64, 3.46, 21.95], [9.48, 3.46, 20.51], [1.7, 4.69, 19.43], [1.69, 2.22, 19.43], [9.54, 6.09, 19.32], [9.51, 8.64, 30.74], [1.73, 9.89, 29.52], [1.73, 7.37, 29.52], [9.5, 0.86, 29.71], [9.5, 8.63, 28.32], [0.43, 0.87, 27.02], [3.02, 0.87, 27.03], [1.73, 8.63, 26.97], [9.5, 8.64, 25.7], [1.73, 9.93, 24.39], [1.73, 7.34, 24.39], [9.5, 0.87, 24.39], [9.53, 8.64, 23.04], [0.44, 0.78, 21.83], [3.02, 0.92, 21.82], [1.82, 8.64, 21.76], [9.58, 8.64, 20.4], [1.74, 9.98, 19.18], [1.74, 7.29, 19.18], [9.54, 0.82, 19.31], [4.33, 3.46, 30.74], [6.91, 4.71, 29.52], [6.91, 2.19, 29.52], [4.32, 6.04, 29.71], [4.32, 3.45, 28.32], [5.61, 6.05, 27.02], [8.21, 6.05, 27.03], [6.91, 3.45, 26.97], [4.32, 3.46, 25.7], [6.91, 4.75, 24.39], [6.91, 2.16, 24.39], [4.32, 6.05, 24.39], [4.31, 3.46, 23.09], [5.62, 6.12, 21.77], [8.19, 5.96, 21.78], [6.81, 3.46, 21.73], [4.22, 3.45, 20.5], [6.91, 4.74, 19.08], [6.91, 2.17, 19.08], [4.26, 6.06, 19.3], [4.33, 8.64, 30.74], [6.91, 9.89, 29.52], [6.91, 7.37, 29.52], [4.32, 0.86, 29.71], [4.32, 8.63, 28.32], [5.61, 0.87, 27.02], [8.21, 0.87, 27.03], [6.91, 8.63, 26.97], [4.32, 8.64, 25.7], [6.91, 9.93, 24.39], [6.91, 7.34, 24.39], [4.32, 0.87, 24.39], [4.37, 8.64, 23.03], [5.62, 0.79, 21.77], [8.19, 0.95, 21.78], [7.01, 8.64, 21.8], [4.34, 8.63, 20.37], [6.9, 9.91, 19.21], [6.9, 7.36, 19.21], [4.26, 0.85, 19.3]], "largest_force_eV_per_A": 0.06}, "notes_on_the_results": {"warnings": ["The joined cell has rearranged, moving an atom of Nb in NbAs by 2.1 Å, and another search could end elsewhere.", "Alone, the slab of NbAs has rearranged, moving an atom of Nb by 2.1 Å, much as in the joined cell. Its bare levels are that slab's, and the work is measured against it.", "The new slab is one more start, and not a search of the face's reconstructions, and the second joined cell is one more placing. A lower joined cell would have a higher work, and could have another line-up and dipole. The comparison with measurements had each search's own bare slabs and joined cell, so it doesn't test a work that is found this way.", "The pairs of endings were ranked before this one was started again, and another could come first if it were too. The standard errors don't allow for that, or for a tie between endings."]}, "run_times": ["structure search with the learned potential PET-MAD and D3 (152 atoms): 279 s on 16 vCPUs (AMD EPYC).", "r²SCAN+rVV10 relaxation of a slab in our DFT code, 5 runs (72 to 152 atoms): 185 to 1,273 s each on 16 vCPUs (AMD EPYC).", "r²SCAN+rVV10 single point of a slab in our DFT code, 2 runs (152 atoms): 238 to 304 s each on 60 vCPUs (Intel Xeon).", "r²SCAN+rVV10 single point of a slab in our DFT code, 3 runs (72 to 80 atoms): 87 to 154 s each on 16 vCPUs (AMD EPYC).", "r²SCAN+rVV10 single point of a slab in our DFT code, 2 runs (152 atoms): 179 to 264 s each on 32 vCPUs (AMD EPYC).", "r²SCAN+rVV10 single point of a slab in our DFT code, 2 runs (72 atoms): 142 to 148 s each on 8 vCPUs (AMD EPYC).", "r²SCAN+rVV10 single point of a slab in our DFT code (80 atoms): 105 s on 16 vCPUs (Intel Xeon).", "r²SCAN+rVV10 relaxation of a slab in our DFT code (72 atoms): 132 s on 8 vCPUs (AMD EPYC).", "search of a film's placings with the learned potential PET-MAD and D3 (152 atoms): 62 s on 16 vCPUs (Intel Xeon).", "r²SCAN+rVV10 relaxation of a slab in our DFT code (152 atoms): 725 s on 16 vCPUs (Intel Xeon)."]}